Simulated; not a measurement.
{"step": "OH* → H* + O*", "covered_by": "O*, 10 in the cell, or 9.9 a nm²", "face": "Rh(111)", "about": "Part of a network of reactions for the thermal atomic layer deposition of Rh on itself. The slab was cut from the crystal at rev-vdW-DF2's lattice (a = 3.811 Å), and is 6.6 Å thick, with its lowest 50% of atoms held. In rev-vdW-DF2's tests of this slab with Cl, CO and an adatom, a finer k-mesh than the energies' moved an energy of adsorption by up to 0.01 eV (0.6%), a wider cell (where the site was the same) by 0.04 eV (2.1%), and more held layers by 0.06 eV (3.0%), where the percentages are of those energies' mean size. The clean slab has no moment in rev-vdW-DF2, but r²SCAN+rVV10 has a magnetic state that is 3 meV an atom lower, which isn't used.", "method": "Plane-wave PAW DFT in our DFT code. rev-vdW-DF2 made the structures and vibrations, from starts that learned potentials proposed, and r²SCAN+rVV10, optB88-vdW and RPBE are single points on those structures. optB88-vdW is close kin to rev-vdW-DF2, so their agreement shows little. RPBE has no dispersion, so it binds large fragments too weakly, to the slab and to each other. A star marks what is adsorbed. Energies are electronic, with no zero-point energy unless they say so. PET-MAD ran with D3 dispersion. The slab is Rh64, with its lowest 32 atoms held, in a cell of 1.01 nm² by 22.5 Å, with a dipole correction. Its k-mesh is 2×2 shifted for structures and 3×3 shifted for energies, which are extrapolated from a Gaussian smearing of 0.2 eV. Each energy had a search for lower electronic states. rev-vdW-DF2's also tested for a magnet, and the other methods have spin only where it found one. In a bond or a structure the slab's atoms are marked (s) and the layer's (l), and z is from the slab's highest atom under the layer alone. Atoms count as bonded within 1.22 times the sum of their covalent radii plus 0.1 Å, and hollows of different stacking aren't told apart. Wavenumbers are with the slab held still, so by the reduced mass the stretch of a bond to one of its atoms is too low, by up to about half where that atom is much the lighter. The layer is held still too, so the stretch of a heavy atom's bond to one of its light atoms can be several times too low. The layer's copies are spectators, and whatever the equation names is added to them. Every structure has that same count, which stay whole on the slab but are arranged anew, and its energy is taken against the layer alone, as its own search arranged it, which needn't be the lowest way. What is added can squeeze the spectators into the rest of a small cell, which can cost more than on a wide face at this coverage. Only a metal atom that is added, bare or in a complex, may bond to spectators, and not if one of its ligands is their like. Any other bond to one counts as another species, and so as another step. Whether such a layer would form, or last at a process's temperature, isn't tested here. Each reactant and product is at its lowest found, in a cell of its own with the whole layer.", "the_layer_alone_in_rev-vdW-DF2": {"copies_by_their_bonds": {"O to 3 Rh": 10}}, "search": "The learned potential PET-MAD began 18 scans and 40 guesses with the bonds half made, tried tops in 112 further arrangements of the spectators, and refined the lowest. DFT tried 3 of its lowest paths, and a lower one may exist. Moves between sites, of the spectators too, are taken to be faster than the step.", "known_errors": ["Against 15 barriers of small molecules on Ru, Rh, Ir and NiAl, derived from measurements (three are those of functionals that match molecular beams, one of them RPBE), the mean absolute error was 0.41 eV (46% of the mean size) in rev-vdW-DF2, 0.50 (55%) in r²SCAN+rVV10, 0.35 (39%) in optB88-vdW and 0.16 (18%) in RPBE. On average rev-vdW-DF2 put the 7 from the gas 0.56 eV (77%) too low, the 5 splittings on the surface 0.29 eV (31%) too low and the 3 recombinations 0.28 eV (22%) too high. In rev-vdW-DF2, 29 differences between them of over 0.2 eV (0.87 on average) were 58% off, and 86% had the right sign. So rev-vdW-DF2 missed our pass mark (0.2 eV and 25%, with differences under 50% off and 85% right in sign). RPBE met it. Trends between faces are barely tested. No measured case had a halogen, a precursor or a large ligand, or was on Mo or a silicide.", "That check is of clean faces. Among spectators only two values were checked, water's binding among O on Ru and CO's barrier to burning among O on Rh (with 0.44 of a layer, against the measured 0.5), and the mean absolute error was 0.18 eV (20% of the mean size) in rev-vdW-DF2, 0.33 (37%) in r²SCAN+rVV10, 0.18 (21%) in optB88-vdW and 0.27 (30%) in RPBE. These are too few for a pass.", "A lower arrangement may exist. A fragment that is no step's reactant has seldom had such a start.", "Of 161 random states and tops on covered faces, a search twice as long from another seed found one lower by over 0.1 eV for 29 (18%), by 1.12 eV at most, and only a higher one for 25. It found one for 1 of the 2 that had none.", "In 14 random cases with no spin in the narrower cells, VASP's r²SCAN+rVV10 gave the saddles' heights over their two ends within 0.008 eV of this program's on average (1.0% of their mean size), and 0.04 eV at worst."], "outcome": "The top is a saddle that was converged on DFT's forces, with a negative curvature along its mode. DFT relaxations from its two sides gave the structures before and after it. Those could stop at 0.05 eV/Å, so either may be a shelf and no true minimum.", "top_above_the_reactants_eV": {"covered": {"rev-vdW-DF2": 1.35, "r²SCAN+rVV10": 1.41, "optB88-vdW": 1.43, "RPBE": 1.46, "range": "0.11 eV, 8% of their mean size (0.08 eV without RPBE)"}, "clean": {"rev-vdW-DF2": 1.0, "r²SCAN+rVV10": 1.11, "optB88-vdW": 1.05, "RPBE": 0.97}}, "top_above_the_products_eV": {"covered": {"rev-vdW-DF2": 0.83, "r²SCAN+rVV10": 0.93, "optB88-vdW": 0.82, "RPBE": 0.78, "range": "0.15 eV, 18% of their mean size (0.11 eV without RPBE)"}, "clean": {"rev-vdW-DF2": 1.29, "r²SCAN+rVV10": 1.4, "optB88-vdW": 1.3, "RPBE": 1.27}}, "reaction_energy_eV": {"covered": {"rev-vdW-DF2": 0.52, "r²SCAN+rVV10": 0.48, "optB88-vdW": 0.61, "RPBE": 0.69, "range": "0.21 eV, 37% of their mean size (0.13 eV without RPBE)", "signs": "agree"}, "clean": {"rev-vdW-DF2": -0.29, "r²SCAN+rVV10": -0.29, "optB88-vdW": -0.25, "RPBE": -0.3}}, "rise_of_the_top_from_the_clean_face_eV": {"rev-vdW-DF2": 1.19, "r²SCAN+rVV10": 1.11, "optB88-vdW": 1.24, "RPBE": 1.37, "range": "0.26 eV, 21% of their mean size (0.13 eV without RPBE)", "signs": "agree"}, "rates": {"about": "By transition-state theory, at kT/h over the highest in free energy of the top and the two sides, with no tunnelling, diffusion or count of equivalent paths. Where two fragments meet, a constant is per site, and is to be multiplied by both coverages. The adsorbate's atoms vibrate harmonically on a rigid slab, with imaginary modes and those under 50 cm⁻¹ raised to that, which understates the entropy of what is loosely bound. They leave out the layer's own vibrations and the entropy of its arrangements.", "°C": [200, 300, 400], "forward": {"rev-vdW-DF2_zero_point_change_to_the_top_eV": -0.19, "rev-vdW-DF2_prefactor_over_the_top_at_300_°C_per_s": "6.6e+12", "log10_rate_constant_per_s": {"rev-vdW-DF2": [0.4, 2.6, 4.2], "r²SCAN+rVV10": [-0.3, 2.1, 3.7], "optB88-vdW": [-0.5, 1.9, 3.6], "RPBE": [-0.8, 1.6, 3.3], "range": [1.2, 1.0, 0.9], "range_without_RPBE": [0.9, 0.7, 0.6]}}, "backward": {"rev-vdW-DF2_zero_point_change_to_the_top_eV": -0.08, "rev-vdW-DF2_prefactor_over_the_top_at_300_°C_per_s": "1.9e+13", "log10_rate_constant_per_s": {"rev-vdW-DF2": [5.3, 6.7, 7.8], "r²SCAN+rVV10": [4.2, 5.8, 7.0], "optB88-vdW": [5.4, 6.8, 7.9], "RPBE": [5.8, 7.2, 8.2], "range": [1.6, 1.4, 1.2], "range_without_RPBE": [1.2, 1.0, 0.9]}}}, "in_rev-vdW-DF2": {"apart": {"OH*": "O to 2 Rh", "H*": "H to 3 Rh", "O*": "O to 3 Rh"}, "along_the_path": {"before": {"eV_against_the_top_on_the_structures_mesh": -1.32, "parting_O1–H2_Å": 0.98, "bonded": "O to 2 Rh"}, "top": {"eV_against_the_top_on_the_structures_mesh": 0.0, "parting_O1–H2_Å": 1.41, "bonded": "O to 3 Rh; H to 1 Rh"}, "after": {"eV_against_the_top_on_the_structures_mesh": -0.91, "parting_O1–H2_Å": 2.69, "bonded": "O to 3 Rh; H to 3 Rh"}}, "at_the_top": {"bonds_to_the_slab_Å": {"O1–Rh(s)": [2.01, 2.03, 2.32], "H2–Rh(s)": [1.79]}, "bader_charge_e": -0.5, "bader_charges_e": {"O1": -0.72, "H2": 0.22}, "work_function_eV": {"the_layer_alone": 6.58, "with_it": 6.57}, "wavenumbers_cm-1": "1270i 214 417 500 567 1107", "to_the_nearest_spectators_Å": ["O1–O(l) 2.67", "O1–O(l) 2.71", "H2–O(l) 2.78"], "structure_Å": "O1 0.00 0.00 1.26; H2 -1.25 -0.65 1.19; Rh(s) 0.30 -1.40 -0.16; Rh(s) -1.08 0.95 -0.18; Rh(s) 1.62 0.97 -0.09; Rh(s) -2.30 -1.33 -0.09; O(l) -1.07 2.44 1.11; O(l) 1.66 -2.14 1.08; O(l) -3.64 -2.07 1.13"}}, "run_times": ["a search for a fragment's layers with the learned potential PET-MAD (84 atoms): 712 s on 16 vCPUs (AMD EPYC).", "anneals by molecular dynamics, and relaxations with a learned potential, and not DFT (74 atoms): 93 s on one shared H100.", "relaxations with a learned potential, and not DFT (74 atoms): 2 s on one shared H100.", "rev-vdW-DF2 relaxation of a slab in our DFT code, 5 runs (74 atoms): 32 to 115 s each on 16 vCPUs (AMD EPYC, Intel Xeon).", "rev-vdW-DF2 single point on a slab in our DFT code, with a search for lower electronic states, 3 runs (74 to 76 atoms): 22 to 289 s each on 16 vCPUs (AMD EPYC).", "a search for a fragment's poses with the learned potential PET-MAD (66 atoms): 67 s on 16 vCPUs (AMD EPYC).", "a search for a step's saddles with the learned potential PET-MAD, 2 runs (66 to 76 atoms): 417 to 1,163 s each on 16 vCPUs (AMD EPYC, Intel Xeon).", "a search for a fragment's poses among spectators with the learned potential PET-MAD (76 atoms): 106 s on 16 vCPUs (Intel Xeon).", "rev-vdW-DF2 search for a saddle and its ends in our DFT code, with the learned potential PET-MAD choosing the steps (76 atoms): 1,849 s on 16 vCPUs (Intel Xeon).", "r²SCAN+rVV10 single point on a slab in our DFT code, with a search for lower electronic states, 2 runs (74 to 76 atoms): 106 to 191 s each on 16 vCPUs (AMD EPYC).", "optB88-vdW single point on a slab in our DFT code, with a search for lower electronic states, 2 runs (74 to 76 atoms): 52 to 123 s each on 16 vCPUs (AMD EPYC, Intel Xeon).", "RPBE single point on a slab in our DFT code, with a search for lower electronic states, 2 runs (74 to 76 atoms): 33 to 112 s each on 16 vCPUs (AMD EPYC, Intel Xeon).", "rev-vdW-DF2 force constants of an adsorbate by finite differences in our DFT code (76 atoms): 220 s on 16 vCPUs (Intel Xeon)."]}